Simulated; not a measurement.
{"material": "amorphous SiO₂/largely crystalline HfO₂ with an oxide layer of 75% Ga and 25% Mo", "family": "dipole layers between amorphous silica and largely crystalline hafnia", "design": {"dopant": "Mo", "codopant": "Ga", "share": 75}, "added_cations_1e14_per_cm2": {"Ga": 5.44, "Mo": 1.81}, "method": "Learned potentials made this structure. NEP89 quenched the two films, and PET-MAD relaxed them, and then, with every mass set to 25 u, melted the middle of the stack at 5000 K, held it at 3200 K for 4.5 ps, cooled it to 1400 K in 9 ps and then to 100 K, and relaxed it. r²SCAN at 500 eV (PAW, Γ point, dipole correction) then relaxed it for up to 12 steps, towards 0.12 eV/Å. Atoms tagged 0 stayed where the potentials put them, and those tagged 2 moved as one body. The undoped stacks' and crystalline oxides' values were calculated beforehand in the DFT code, with the same PAW files. A threshold shift is the vacuum step of a blank, which is the same stack with a layer of HfO₂, less this stack's.", "check_against_measurements": "This method missed its check: for six elements, differences between mean shifts were 0.32 V off, where 0.25 was allowed and predicting no change gives 0.44. That supports a large change's direction, and not its size. The other quantities are unchecked. No measured shift was compared for Ga. No measured shift was compared for Mo.", "limits": "There is no silicon channel, gate metal or fixed charge, and the layer was put at the interface by hand. The potentials have no explicit long-range electrostatics. PET-MAD's energies favour large dipoles more than r²SCAN's do, so it probably exaggerates differences between layers. The slab's free faces can set its gap. The melt's height is fixed by an assumed volume for each oxide, which the added thickness mostly repeats.", "note": "This is one small glass. Its step scatters from glass to glass by 0.6 to 1.2 V, depending on the layer, so only the mean of many is a prediction. A state's shares are as the DFT code divides it among the atoms, and another division would give other shares.", "zero_of_the_shifts": "The blank only adds HfO₂ to HfO₂, which should shift nothing, yet its vacuum step lies 0.26 ± 0.05 V from that of the stack with no layer, for an unknown cause. So the zero of these shifts is unsure by about that much, and those from the blank were mostly more negative than the measured ones.", "threshold_shift_of_all_cells_V": {"mean": 0.204, "standard_error": 0.068, "cells": 126, "mean_from_the_stack_with_no_layer": 0.467}, "r2SCAN": {"vacuum_step_hafnia_less_silica_eV": -1.394, "slab_gap_eV": 2.702, "highest_filled_state_shares": {"O": 0.94, "Si": 0.0, "Hf": 0.01, "Ga": 0.05, "Mo": 0.0}, "lowest_empty_state_shares": {"O": 0.37, "Si": 0.0, "Hf": 0.04, "Ga": 0.01, "Mo": 0.57}, "threshold_shift_V": -0.282, "largest_force_left_eV_per_angstrom": 0.173, "dopants": {"Ga": {"effective_coordination_number": 4.07, "oxygen_bond_angstrom": 1.854, "share_of_its_oxygens_on_Si": 0.2, "share_of_its_oxygens_on_Hf": 0.85}, "Mo": {"effective_coordination_number": 3.6, "oxygen_bond_angstrom": 1.775, "share_of_its_oxygens_on_Si": 0.12, "share_of_its_oxygens_on_Hf": 0.62}}, "Si_O_Si_bridges": 42, "oxygens_on_one_Si": 13, "O_O_bonds": 0}, "structure_from_the_learned_potentials": {"cell_angstrom": [10.5, 10.5, 29.0], "elements": "O O O O Si O O Si Si Si O O Si O O O O Si Si O O O O O Si Si O Si O O O O O Si Si Si O Si Si Si Si O O O O O O Si O O O O O O O O O O Si Si Si O O Si O O Si O O O Si O O O Hf O O Hf O O O Hf O O Hf O Hf Hf O O O O Hf Hf Hf O O O Hf Hf O O O O O O O Hf Hf Hf Hf O O Hf Hf O O O O Hf O O Hf Hf O Hf O Hf O O O Hf O O O O O O Hf O O O O O O O O O Ga Ga O Ga O O O Ga Ga O O O Ga O O O Mo Mo O", "tags": "01001011111001110110111010011010100000000111001001101010000100000110111021211212122221222112111221122222221111111222111112112112121212122222121111111111111111111111111", "positions_angstrom": [[6.782, 2.084, 7.399], [7.625, 0.663, 13.452], [2.41, 1.189, 8.196], [6.141, 0.869, 5.159], [0.935, 6.191, 12.244], [6.708, 7.78, 6.427], [5.209, 6.977, 12.314], [10.478, 2.07, 10.805], [10.392, 5.072, 9.708], [6.86, 9.712, 13.136], [2.408, 6.54, 12.856], [4.824, 8.987, 5.28], [7.979, 6.825, 6.846], [5.156, 2.196, 11.906], [4.695, 6.212, 9.704], [1.013, 5.856, 10.629], [10.348, 5.186, 8.081], [2.402, 0.46, 9.657], [8.441, 7.279, 9.765], [9.706, 1.882, 7.801], [1.393, 1.309, 10.576], [7.906, 8.549, 12.792], [9.008, 5.81, 10.147], [5.014, 4.557, 7.596], [5.216, 0.78, 11.042], [10.426, 5.354, 6.465], [1.465, 5.712, 6.014], [8.932, 2.825, 16.457], [2.064, 9.412, 9.277], [2.702, 5.34, 8.291], [10.455, 3.508, 10.077], [10.083, 3.88, 5.909], [10.104, 2.265, 12.35], [9.359, 0.531, 8.636], [7.016, 2.098, 5.786], [4.957, 0.007, 5.887], [5.346, 5.989, 5.337], [6.513, 0.741, 8.256], [1.21, 9.049, 7.919], [5.143, 7.518, 5.947], [9.977, 2.309, 6.255], [6.928, 7.264, 10.327], [10.004, 10.022, 12.711], [2.127, 5.077, 16.364], [9.336, 6.486, 5.97], [7.905, 10.429, 8.274], [3.778, 0.4, 10.484], [2.366, 6.455, 7.164], [0.948, 1.643, 5.92], [5.806, 10.079, 11.958], [6.143, 1.109, 9.773], [7.331, 5.355, 7.035], [9.218, 8.485, 10.53], [8.602, 1.874, 5.446], [4.016, 3.768, 10.114], [1.222, 7.476, 7.71], [6.362, 3.542, 5.386], [3.753, 7.246, 6.81], [2.174, 0.802, 6.6], [5.767, 6.347, 10.924], [5.979, 4.816, 6.316], [10.334, 9.829, 8.195], [5.356, 10.391, 7.485], [4.13, 4.898, 8.912], [1.809, 9.721, 6.572], [3.834, 8.087, 14.941], [4.869, 3.762, 11.529], [3.577, 0.885, 5.78], [9.385, 1.041, 10.159], [6.11, 4.766, 11.281], [9.436, 8.641, 12.145], [8.545, 7.534, 8.165], [7.668, 5.59, 22.014], [0.313, 6.45, 18.128], [2.416, 6.709, 22.311], [2.814, 3.494, 18.881], [10.224, 3.551, 17.31], [9.418, 1.457, 22.312], [8.266, 2.109, 17.95], [7.665, 8.116, 21.822], [9.859, 5.878, 15.801], [4.166, 4.125, 23.411], [4.158, 2.869, 21.828], [5.916, 8.082, 23.774], [2.415, 1.46, 22.312], [7.459, 6.673, 17.937], [5.918, 6.708, 22.306], [4.165, 9.374, 23.409], [2.418, 5.275, 23.841], [4.368, 6.003, 18.462], [5.848, 7.304, 20.194], [0.663, 8.115, 21.825], [7.631, 7.942, 19.617], [2.239, 10.131, 18.322], [4.043, 4.654, 19.871], [5.919, 5.273, 23.835], [0.664, 2.866, 21.83], [2.566, 6.556, 20.218], [6.501, 1.117, 15.213], [5.917, 1.458, 22.311], [9.417, 2.83, 23.783], [2.414, 8.082, 23.78], [5.916, 0.022, 23.838], [2.417, 0.024, 23.839], [4.166, 0.343, 22.019], [7.666, 2.866, 21.827], [5.872, 4.106, 19.727], [9.094, 5.442, 17.745], [7.563, 3.014, 19.761], [9.565, 0.631, 18.601], [3.976, 7.999, 19.444], [1.1, 8.014, 15.349], [7.699, 9.807, 18.879], [0.666, 9.371, 23.41], [7.667, 9.37, 23.408], [9.417, 0.02, 23.839], [3.068, 10.151, 16.317], [4.241, 10.06, 18.993], [5.27, 8.248, 17.542], [9.652, 1.138, 13.844], [9.39, 7.202, 20.149], [7.667, 0.341, 22.021], [1.764, 3.351, 17.237], [4.085, 6.491, 13.816], [9.415, 8.079, 23.777], [0.863, 7.765, 19.636], [8.752, 4.518, 19.417], [7.668, 4.124, 23.407], [6.18, 1.439, 20.048], [9.415, 5.273, 23.837], [2.376, 8.108, 18.005], [0.667, 4.122, 23.414], [2.272, 9.248, 20.139], [5.915, 2.833, 23.779], [2.447, 2.183, 13.149], [0.667, 0.339, 22.02], [0.668, 5.588, 22.021], [2.415, 2.833, 23.784], [9.418, 6.707, 22.308], [4.158, 8.118, 21.825], [9.271, 1.524, 20.23], [4.165, 5.592, 22.02], [5.464, 5.819, 15.519], [0.126, 9.411, 18.658], [5.833, 2.974, 14.898], [0.652, 0.319, 15.072], [6.211, 9.536, 14.65], [10.419, 7.435, 12.559], [9.586, 4.856, 14.254], [5.67, 6.481, 17.243], [5.752, 0.388, 16.882], [4.818, 9.243, 16.054], [4.536, 0.934, 14.264], [0.4, 4.925, 13.053], [9.69, 3.064, 14.93], [5.961, 0.22, 18.728], [6.752, 4.574, 14.996], [3.009, 2.663, 15.753], [2.382, 9.625, 13.303], [1.001, 1.282, 18.014], [1.035, 6.502, 16.401], [7.871, 5.08, 13.743], [8.477, 1.294, 15.776], [7.843, 4.111, 16.515], [3.766, 2.52, 14.127], [1.924, 9.535, 14.909], [4.221, 4.234, 13.025]]}, "structure_after_r2SCAN": {"cell_angstrom": [10.5, 10.5, 29.0], "elements": "O O O O Si O O Si Si Si O O Si O O O O Si Si O O O O O Si Si O Si O O O O O Si Si Si O Si Si Si Si O O O O O O Si O O O O O O O O O O Si Si Si O O Si O O Si O O O Si O O O Hf O O Hf O O O Hf O O Hf O Hf Hf O O O O Hf Hf Hf O O O Hf Hf O O O O O O O Hf Hf Hf Hf O O Hf Hf O O O O Hf O O Hf Hf O Hf O Hf O O O Hf O O O O O O Hf O O O O O O O O O Ga Ga O Ga O O O Ga Ga O O O Ga O O O Mo Mo O", "tags": "01001011111001110110111010011010100000000111001001101010000100000110111021211212122221222112111221122222221111111222111112112112121212122222121111111111111111111111111", "positions_angstrom": [[6.782, 2.084, 7.399], [7.658, 0.617, 13.452], [2.41, 1.189, 8.196], [6.141, 0.869, 5.159], [0.839, 6.083, 12.184], [6.708, 7.78, 6.427], [5.152, 6.978, 12.221], [10.5, 2.038, 10.783], [10.34, 5.028, 9.686], [6.862, 9.687, 13.115], [2.298, 6.418, 12.795], [4.824, 8.987, 5.28], [7.979, 6.825, 6.846], [5.215, 2.209, 11.875], [4.68, 6.231, 9.66], [0.964, 5.822, 10.571], [10.348, 5.186, 8.081], [2.426, 0.44, 9.642], [8.431, 7.248, 9.747], [9.706, 1.882, 7.801], [1.401, 1.28, 10.539], [7.87, 8.503, 12.746], [8.948, 5.758, 10.122], [5.014, 4.557, 7.596], [5.237, 0.784, 11.026], [10.426, 5.354, 6.465], [1.465, 5.712, 6.014], [8.671, 2.936, 16.227], [2.089, 9.396, 9.262], [2.702, 5.34, 8.291], [10.418, 3.471, 10.058], [10.083, 3.88, 5.909], [10.209, 2.199, 12.342], [9.359, 0.531, 8.636], [7.016, 2.098, 5.786], [4.957, 0.007, 5.887], [5.346, 5.989, 5.337], [6.513, 0.741, 8.256], [1.21, 9.049, 7.919], [5.143, 7.518, 5.947], [9.977, 2.309, 6.255], [6.915, 7.284, 10.282], [10.0, 9.915, 12.682], [1.906, 5.029, 16.014], [9.336, 6.486, 5.97], [7.905, 10.429, 8.274], [3.799, 0.412, 10.472], [2.366, 6.455, 7.164], [0.948, 1.643, 5.92], [5.826, 10.083, 11.935], [6.16, 1.128, 9.765], [7.331, 5.355, 7.035], [9.23, 8.439, 10.501], [8.602, 1.874, 5.446], [4.011, 3.759, 10.095], [1.222, 7.476, 7.71], [6.362, 3.542, 5.386], [3.753, 7.246, 6.81], [2.174, 0.802, 6.6], [5.764, 6.349, 10.862], [5.979, 4.816, 6.316], [10.334, 9.829, 8.195], [5.356, 10.391, 7.485], [4.13, 4.898, 8.912], [1.809, 9.721, 6.572], [3.738, 8.173, 14.679], [4.901, 3.766, 11.479], [3.577, 0.885, 5.78], [9.379, 1.022, 10.165], [6.128, 4.767, 11.173], [9.395, 8.552, 12.116], [8.545, 7.534, 8.165], [7.354, 5.663, 21.589], [0.17, 6.495, 17.769], [2.102, 6.782, 21.886], [2.556, 3.519, 18.575], [9.999, 3.526, 16.997], [9.104, 1.531, 21.887], [7.668, 2.217, 17.472], [7.352, 8.189, 21.397], [9.666, 5.899, 15.506], [3.852, 4.199, 22.986], [3.844, 2.942, 21.403], [5.602, 8.155, 23.349], [2.102, 1.534, 21.887], [7.236, 6.74, 17.602], [5.604, 6.781, 21.881], [3.851, 9.448, 22.984], [2.105, 5.348, 23.416], [4.039, 6.055, 18.086], [5.556, 7.321, 19.804], [0.349, 8.189, 21.4], [7.32, 8.036, 19.23], [2.017, 10.212, 17.929], [3.756, 4.725, 19.521], [5.605, 5.347, 23.409], [0.35, 2.94, 21.405], [2.254, 6.631, 19.819], [6.619, 1.145, 15.211], [5.603, 1.531, 21.886], [9.103, 2.904, 23.357], [2.1, 8.156, 23.355], [5.602, 0.095, 23.412], [2.103, 0.097, 23.413], [3.852, 0.416, 21.594], [7.352, 2.939, 21.402], [5.594, 4.226, 19.321], [8.899, 5.564, 17.505], [7.25, 3.1, 19.351], [9.287, 0.708, 18.032], [3.684, 8.054, 19.08], [1.019, 8.0, 14.962], [7.419, 9.892, 18.524], [0.352, 9.444, 22.984], [7.353, 9.444, 22.982], [9.103, 0.094, 23.414], [2.992, 10.178, 16.02], [3.979, 10.113, 18.684], [5.077, 8.281, 17.298], [9.702, 1.042, 13.776], [9.08, 7.244, 19.677], [7.353, 0.414, 21.595], [1.584, 3.313, 16.92], [4.001, 6.475, 13.682], [9.102, 8.152, 23.352], [0.569, 7.88, 19.221], [8.557, 4.518, 19.093], [7.354, 4.197, 22.982], [5.831, 1.55, 19.725], [9.102, 5.346, 23.411], [2.116, 8.192, 17.622], [0.353, 4.196, 22.989], [1.971, 9.332, 19.745], [5.601, 2.907, 23.354], [2.602, 2.101, 12.981], [0.353, 0.413, 21.594], [0.355, 5.661, 21.596], [2.101, 2.906, 23.359], [9.104, 6.78, 21.882], [3.844, 8.191, 21.4], [8.934, 1.606, 19.701], [3.852, 5.665, 21.594], [5.246, 5.807, 15.304], [-0.177, 9.516, 18.225], [5.877, 2.951, 14.783], [0.805, 0.373, 14.845], [6.262, 9.507, 14.633], [10.302, 7.298, 12.531], [9.305, 4.896, 13.973], [5.45, 6.5, 17.009], [5.553, 0.424, 16.663], [4.724, 9.332, 15.822], [4.67, 0.889, 14.187], [0.25, 4.8, 12.932], [9.052, 3.045, 14.6], [5.693, 0.276, 18.481], [6.605, 4.65, 14.766], [3.028, 2.641, 15.602], [2.366, 9.592, 12.936], [0.816, 1.353, 17.631], [0.859, 6.491, 16.03], [7.621, 5.265, 13.468], [8.776, 1.074, 15.86], [7.674, 4.329, 16.294], [3.864, 2.461, 14.024], [1.946, 9.469, 14.554], [4.262, 4.24, 12.958]]}, "run_times": ["melt and quench of 2 cells with the learned potential PET-MAD, 64 runs (167 atoms): 2,276 to 6,122 s each on 4 vCPUs (AMD EPYC, Intel Xeon).", "r²SCAN relaxation, 128 runs (167 atoms): 87 to 890 s each on 16 vCPUs (AMD EPYC, Intel Xeon).", "HSE06 single point, 4 runs (167 atoms): 673 to 1,024 s each on 16 vCPUs (AMD EPYC, Intel Xeon)."]}